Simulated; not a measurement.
{"formula": "Hf3N4", "space_group": "I-43d", "property": "point defect", "of": {"defect": "O on N's site"}, "method": {"name": "DD-RSH-CAM supercell at one k-point, with the atoms held where r²SCAN left them after a search in PBEsol, and corrected for its size", "program": "VASP 6.6.1, with our DFT code for the band gap and the permittivities, and pydefect 0.10.1 for the correction", "known_error": "Seventeen donors' levels were 0.19 eV from measured ones on average, but the six deeper than 0.1 eV were 0.4 off and the worst 1.7."}, "notes": ["Charges from +1 to −1 were calculated, in a supercell of 56 atoms whose images lie 9.5 Å apart. There, at one mean-value k-point, away from Γ, VASP relaxed eight defect structures with PBEsol, and then, with r²SCAN, the best at each charge that the defect held. A relaxation stops, often at its first step in the second functional, once it is predicted to gain under 4 meV more in the first or 8 meV in the second, and that gain is counted. One that runs out of steps may have up to 50 meV left. The size correction (after Kumagai and Oba) uses a static permittivity of 41.", "Only the nearest neighbours are listed, so longer bonds may be left out.", "A shallow level's depth isn't the hybrid's own, since the model takes its mass and permittivity from the study in r²SCAN.", "The remaining notes are on the crystal's structure and ground state.", "The measured crystal that matches it was made under high pressure, and may be only metastable at normal pressure.", "A real form can lie above another if it is made at high pressure or temperature. DFT can also misrank two forms, as r²SCAN puts rutile above anatase, and hcp Co above bcc.", "The gap in r²SCAN is typically 20 to 30% too narrow, by our tests.", "With spin–orbit coupling a gap in r²SCAN is usually too narrow, so it needn't be nearer the real one than the gap without."], "caution": "Some of these results are doubtful; see the notes after them.", "values": {"host_band_gap_eV": 1.87, "stable_charges": [1, 0], "transition_levels": [{"charges": "+1/0", "above_valence_band_eV": 1.87, "below_conduction_band_eV": 0.0, "kind": "shallow donor"}]}, "structure": {"cell": {"a": 6.708}, "sites": [["Hf", "12a", 0.375, 0, 0.25], ["N", "16c", 0.0649, 0.0649, 0.0649]], "relaxed_in": "r²SCAN", "starting_structure": "a measured one from the Crystallography Open Database"}, "ground_state": {"method": "r²SCAN", "program": "our DFT code", "energy_above_hull_meV_per_atom": 87, "magnetic_order": "none"}, "notes_on_the_results": {"notes": ["VASP then ran DD-RSH-CAM on two of the defect's structures and on the perfect cell, with the atoms held. Those are the states that were stable in r²SCAN or might become so, and the hybrid hasn't tested any other charge. The valence-band top is the perfect cell's highest level, moved by r²SCAN's step from its k-point to the true top, and the gap of 1.9 eV is DD-RSH-CAM's by our DFT code. These values leave out spin–orbit coupling, which narrows the ground state's gap by 0.11 eV. DD-RSH-CAM's share of exact exchange falls from 100% at short range to 10% at long range, which is the inverse of the crystal's electronic permittivity, and is half way between at 0.3 Å. Where a band edge is made of d levels whose shell isn't full, DD-RSH-CAM's gap can be far too wide: by 1 to 3 eV in the monoxides from MnO to NiO (Liu et al., 2020, J. Phys.: Condens. Matter 32, 015502). In our tests it is 0.7 eV too wide in TiO₂, whose shell is empty, and in LiCoO₂, whose cobalt has no moment, it is 6.5 eV where HSE06 gives 4.2.", "As the Fermi level rises through the gap, the defect's charge goes from +1 to 0. (+1/0) is shallow: no deeper state of its electron was found, and a hydrogen-like model with a calculated band mass of 0.43 free-electron masses binds it by under 0.01 eV. No negative state was found to be stable in the gap.", "Counting from the valence-band top, the study from r²SCAN's energies, in HSE06's gap of 1.9 eV, has (+1/0) shallow, under 0.01 eV from the conduction-band bottom by a hydrogen-like model.", "At a charge of +1, it has 6 Hf at 2.17 to 2.61 Å and 3 N at 2.64 Å, where N had 6 Hf at 2.19 to 2.46 Å and 3 N at 2.63 Å.", "In DD-RSH-CAM some of the charge is in a band at a charge of 0, so that state is left out.", "At a charge of −1 the extra electrons spread widely from each of the search's usual starting structures that settled in PBEsol, whose conduction band lies too low. So four distorted starting structures were relaxed again at a k-point where that band lies 0.40 eV higher. None gave a settled structure with those electrons localised in the gap. A DX centre isn't ruled out.", "These further numbers aren't settled. A state at a charge of 0 isn't counted, since some of the charge is in a band. If it is counted, then by DD-RSH-CAM's own states, at +1 and 0, (+1/0) lies 0.38 eV inside the conduction band. The energy of so spread an electron depends on the cell. At its one k-point, the perfect crystal's lowest empty level lies 0.70 eV above the conduction-band bottom, and the electron gains up to 0.22 eV by exchange with itself.", "The remaining notes are on the crystal's structure and ground state.", "The crystal lies 87 meV per atom above another structure of this formula, one from OQMD in space group C2/m."]}, "run_times": {"this_property": ["Our DFT code, r²SCAN DFPT permittivity and Born charges with their ground state (14 atoms, 6×6×6 k-mesh, further k-points of its own for the field's response): 16 s on 16 vCPUs (AMD EPYC).", "Our DFT code, RPA@r²SCAN dielectric matrix at one q-point with its ground state (14 atoms, 2×2×2 k-mesh, 630 empty bands, 150 eV screening cutoff): 13 s on 16 vCPUs (AMD EPYC).", "Our DFT code, DD-RSH-CAM single point (14 atoms, 5×5×5 k-mesh): 49 s on 16 vCPUs (AMD EPYC).", "Our DFT code, DD-RSH-CAM's screened stand-in single point with band energies (14 atoms, 5×5×5 k-mesh, bands at 1 k-point): 79 s on 16 vCPUs (AMD EPYC).", "Our DFT code, HSE06 single point with band energies (14 atoms, 5×5×5 k-mesh, bands at 1 k-point): 54 s on 16 vCPUs (AMD EPYC).", "Our DFT code, r²SCAN single point with band energies (14 atoms, 5×5×5 k-mesh, bands at 4 k-points): 10 s on 4 vCPUs (AMD EPYC).", "Our DFT code, r²SCAN DFPT Γ-point phonons, permittivity and Born charges with their ground state (14 atoms, 6×6×6 k-mesh, further k-points of its own for the field's response): 65 s on 16 vCPUs (AMD EPYC).", "pydefect, finite-size charge corrections, 8 runs: 2 to 4 s each on 4 vCPUs (AMD EPYC), summing to 19 s.", "Its runs, timed or not, include those on the perfect crystal, and the semilocal search for the defect's structures."]}}